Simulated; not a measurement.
{"formula": "Eu3Fe5O12", "space_group": "Ia-3d", "property": "magnetic order and moments", "units": {"net spin moment": "μB per formula unit", "spin moment of Eu": "μB", "spin moment of Fe": "μB"}, "notes": ["An atom's calculated moment is the spin within a sphere whose radius is about 0.4 of its shortest bond. That isn't what is measured: in an ionic crystal it leaves out part of the ion's spin, a tenth in one test. So no difference from a measured moment is worked out.", "The measured volume is a single paper's, mostly at room temperature, and other papers' can differ from it by 1 or 2%.", "A ground state's magnetic order is among collinear orders.", "A ground state's net spin moment is of the spins alone.", "A ground state's spin moment of Eu is of the spin within an atomic sphere.", "A ground state's spin moment of Fe is of the spin within an atomic sphere.", "A hybrid's magnetic order is among a few collinear orders from r²SCAN's search.", "The starting structure is a measured one from the Crystallography Open Database, with 80 atoms in the primitive cell.", "The ground states with a U are in r²SCAN+U (U = 2.5 eV on Fe) and PBE+U (U = 3.5 eV on Fe).", "Each ground state has the lowest of a few collinear magnetic orders, which needn't be the real crystal's.", "A method without structure_from relaxed the crystal itself. Its time sums all of its runs on this crystal, with any search of magnetic orders. A method with structure_from starts from that ground state, whose runs its time leaves out, and so does one with relaxed_again_from, which then relaxes the crystal by its own method. Runs on elements and free atoms, which many crystals share, are mostly left out too. Machines differ, so like runs' times can differ severalfold. K-points are counted before symmetry."], "notes_on_several_methods": [{"methods": ["LDA", "BLYP", "PBE", "PBEsol", "revPBE", "RPBE", "PBE+D3", "revPBE+D3"], "note": "The ground state's runs didn't search the filling of the open d or f shell, so a state of lower energy, perhaps with a gap, may have been missed."}], "calculated": {"the local density approximation": [{"method": "LDA", "program": "our DFT code", "qualified_as": {"magnetic order": "its energy against the other sort of order wasn't established"}, "values": {"magnetic order": "ferrimagnetic", "net spin moment": 12.96, "spin moment of Eu": 6.15, "spin moment of Fe": 2.83}, "volume_above_measured_percent": -8.7, "vCPU_hours": 117, "longest_run": "Our DFT code, LDA single point (80 atoms, 3×3×3 k-mesh, spin-polarised, light settings): 29 min on 32 vCPUs (AMD EPYC)"}], "GGAs": [{"method": "BLYP", "program": "our DFT code", "qualified_as": {"magnetic order": "undecided"}, "values": {"magnetic order": "ferrimagnetic", "net spin moment": 23.0, "spin moment of Eu": 6.17, "spin moment of Fe": 3.5}, "volume_above_measured_percent": 5.1, "vCPU_hours": 98, "longest_run": "Our DFT code, BLYP single point (80 atoms, 3×3×3 k-mesh, spin-polarised, light settings): 32 min on 32 vCPUs (AMD EPYC)"}, {"method": "PBE", "program": "our DFT code", "qualified_as": {"magnetic order": "undecided"}, "values": {"magnetic order": "ferrimagnetic", "net spin moment": 13.06, "spin moment of Eu": 6.13, "spin moment of Fe": 3.26}, "volume_above_measured_percent": 0.9, "vCPU_hours": 97, "longest_run": "Our DFT code, PBE single point (80 atoms, 3×3×3 k-mesh, spin-polarised, light settings): 49 min on 32 vCPUs (AMD EPYC)"}, {"method": "PBEsol", "program": "our DFT code", "values": {"magnetic order": "ferrimagnetic", "net spin moment": 13.0, "spin moment of Eu": 6.13, "spin moment of Fe": 3.13}, "volume_above_measured_percent": -4.1, "vCPU_hours": 51, "longest_run": "Our DFT code, PBEsol relaxation (80 atoms, 4×4×4 k-mesh, spin-polarised, 8 steps): 19 min on 16 vCPUs (AMD EPYC)"}, {"method": "revPBE", "program": "our DFT code", "qualified_as": {"magnetic order": "undecided"}, "values": {"magnetic order": "ferrimagnetic", "net spin moment": 23.0, "spin moment of Eu": 6.18, "spin moment of Fe": 3.56}, "volume_above_measured_percent": 4.2, "vCPU_hours": 161, "longest_run": "Our DFT code, revPBE single point (80 atoms, 3×3×3 k-mesh, spin-polarised, light settings): 2.3 h on 32 vCPUs (AMD EPYC)"}, {"method": "RPBE", "program": "our DFT code", "qualified_as": {"magnetic order": "undecided"}, "caution": "Some of these results are doubtful; see the notes after them.", "values": {"magnetic order": "ferrimagnetic", "net spin moment": 23.0, "spin moment of Eu": 6.18, "spin moment of Fe": 3.59}, "volume_above_measured_percent": 5.3, "vCPU_hours": 32, "longest_run": "Our DFT code, RPBE single point (80 atoms, 3×3×3 k-mesh, spin-polarised, light settings): 3.9 min on 16 vCPUs (Intel Xeon)", "notes_on_the_results": {"notes": ["The order that is lowest in the list has no final run to set against this one, so the pattern of the opposed spins is in doubt."]}}], "GGAs with dispersion forces": [{"method": "PBE+D3", "program": "our DFT code", "values": {"magnetic order": "ferrimagnetic", "net spin moment": 13.03, "spin moment of Eu": 6.12, "spin moment of Fe": 3.23}, "volume_above_measured_percent": -1.0, "vCPU_hours": 108, "longest_run": "Our DFT code, PBE+D3 single point (80 atoms, 3×3×3 k-mesh, spin-polarised, light settings): 80 min on 32 vCPUs (AMD EPYC)"}, {"method": "revPBE+D3", "program": "our DFT code", "qualified_as": {"magnetic order": "undecided"}, "values": {"magnetic order": "ferrimagnetic", "net spin moment": 13.04, "spin moment of Eu": 6.13, "spin moment of Fe": 3.27}, "volume_above_measured_percent": -0.2, "vCPU_hours": 76, "longest_run": "Our DFT code, revPBE+D3 single point (80 atoms, 3×3×3 k-mesh, spin-polarised, light settings): 24 min on 32 vCPUs (AMD EPYC)"}], "meta-GGAs": [{"method": "r²SCAN", "program": "our DFT code", "values": {"magnetic order": "ferrimagnetic", "net spin moment": 13.0, "spin moment of Eu": 6.02, "spin moment of Fe": 3.78}, "volume_above_measured_percent": -0.4, "vCPU_hours": 37, "longest_run": "Our DFT code, r²SCAN relaxation (80 atoms, 3×3×3 k-mesh, spin-polarised, 6 steps): 2.9 min on 16 vCPUs (AMD EPYC)"}, {"method": "r²SCAN+D3", "program": "our DFT code", "values": {"magnetic order": "ferrimagnetic", "net spin moment": 13.0, "spin moment of Eu": 6.02, "spin moment of Fe": 3.78}, "volume_above_measured_percent": -1.2, "vCPU_hours": 37, "longest_run": "Our DFT code, r²SCAN+D3 single point (80 atoms, 3×3×3 k-mesh, spin-polarised, light settings): 5.1 min on 16 vCPUs (Intel Xeon)"}, {"method": "r²SCAN+D4", "program": "our DFT code", "values": {"magnetic order": "ferrimagnetic", "net spin moment": 13.0, "spin moment of Eu": 6.02, "spin moment of Fe": 3.78}, "volume_above_measured_percent": -1.2, "vCPU_hours": 37, "longest_run": "Our DFT code, r²SCAN+D4 single point (80 atoms, 3×3×3 k-mesh, spin-polarised, light settings): 4.3 min on 16 vCPUs (Intel Xeon)"}, {"method": "r²SCAN+rVV10", "program": "our DFT code", "values": {"magnetic order": "ferrimagnetic", "net spin moment": 13.0, "spin moment of Eu": 6.01, "spin moment of Fe": 3.78}, "volume_above_measured_percent": -1.5, "vCPU_hours": 36, "longest_run": "Our DFT code, r²SCAN+rVV10 single point (80 atoms, 3×3×3 k-mesh, spin-polarised, light settings): 3.4 min on 16 vCPUs (AMD EPYC)"}], "functionals with a Hubbard U": [{"method": "PBE+U", "program": "our DFT code", "values": {"magnetic order": "ferrimagnetic", "net spin moment": 13.0, "spin moment of Eu": 6.02, "spin moment of Fe": 3.84}, "volume_above_measured_percent": 3.3, "vCPU_hours": 34, "longest_run": "Our DFT code, PBE+U search for the lowest filling of the orbitals (80 atoms, 2×2×2 k-mesh, spin-polarised, light settings): 10 min on 4 vCPUs (Intel Xeon)"}, {"method": "r²SCAN+U", "program": "our DFT code", "values": {"magnetic order": "ferrimagnetic", "net spin moment": 13.0, "spin moment of Eu": 6.0, "spin moment of Fe": 3.97}, "volume_above_measured_percent": 0.5, "vCPU_hours": 41, "longest_run": "Our DFT code, r²SCAN+U single point (80 atoms, 3×3×3 k-mesh, spin-polarised, light settings): 6.1 min on 16 vCPUs (Intel Xeon)"}], "hybrid functionals": [{"method": "B3LYP", "program": "our DFT code", "qualified_as": {"magnetic order": "undecided"}, "values": {"magnetic order": "ferrimagnetic", "net spin moment": 13.0, "spin moment of Eu": 5.93, "spin moment of Fe": 3.96}, "volume_above_measured_percent": 2.3, "vCPU_hours": 73, "longest_run": "Our DFT code, PBEsol+U search for the lowest filling of the orbitals (80 atoms, 2×2×2 k-mesh, spin-polarised, light settings): 29 min on 4 vCPUs (Intel Xeon)"}, {"method": "HSE06", "program": "our DFT code", "qualified_as": {"magnetic order": "undecided"}, "values": {"magnetic order": "ferrimagnetic", "net spin moment": 13.0, "spin moment of Eu": 5.92, "spin moment of Fe": 4.03}, "volume_above_measured_percent": -0.3, "vCPU_hours": 106, "longest_run": "Our DFT code, HSE06 single point (80 atoms, 2×2×2 k-mesh, spin-polarised): 47 min on 32 vCPUs (Intel Xeon)"}, {"method": "HSE06+D3", "program": "our DFT code", "qualified_as": {"magnetic order": "undecided"}, "values": {"magnetic order": "ferrimagnetic", "net spin moment": 13.0, "spin moment of Eu": 5.92, "spin moment of Fe": 4.01}, "volume_above_measured_percent": -2.3, "vCPU_hours": 103, "longest_run": "Our DFT code, HSE06+D3 single point (80 atoms, 2×2×2 k-mesh, spin-polarised): 40 min on 32 vCPUs (Intel Xeon)"}, {"method": "HSEsol", "program": "our DFT code", "qualified_as": {"magnetic order": "undecided"}, "values": {"magnetic order": "ferrimagnetic", "net spin moment": 13.0, "spin moment of Eu": 5.91, "spin moment of Fe": 3.99}, "volume_above_measured_percent": -3.0, "vCPU_hours": 196, "longest_run": "Our DFT code, HSEsol relaxation (80 atoms, 2×2×2 k-mesh, spin-polarised, 5 steps): 1.8 h on 32 vCPUs (Intel Xeon)"}, {"method": "PBE0", "program": "our DFT code", "qualified_as": {"magnetic order": "undecided"}, "values": {"magnetic order": "ferrimagnetic", "net spin moment": 13.0, "spin moment of Eu": 5.92, "spin moment of Fe": 4.03}, "volume_above_measured_percent": -0.4, "vCPU_hours": 70, "longest_run": "Our DFT code, PBEsol+U search for the lowest filling of the orbitals (80 atoms, 2×2×2 k-mesh, spin-polarised, light settings): 29 min on 4 vCPUs (Intel Xeon)"}, {"method": "r²SCAN0", "program": "our DFT code", "qualified_as": {"magnetic order": "undecided"}, "values": {"magnetic order": "ferrimagnetic", "net spin moment": 13.0, "spin moment of Eu": 5.94, "spin moment of Fe": 4.11}, "volume_above_measured_percent": -1.2, "vCPU_hours": 74, "longest_run": "Our DFT code, PBEsol+U search for the lowest filling of the orbitals (80 atoms, 2×2×2 k-mesh, spin-polarised, light settings): 29 min on 4 vCPUs (Intel Xeon)"}, {"method": "r²SCANh", "program": "our DFT code", "qualified_as": {"magnetic order": "undecided"}, "values": {"magnetic order": "ferrimagnetic", "net spin moment": 13.0, "spin moment of Eu": 5.96, "spin moment of Fe": 3.97}, "volume_above_measured_percent": -0.8, "vCPU_hours": 66, "longest_run": "Our DFT code, PBEsol+U search for the lowest filling of the orbitals (80 atoms, 2×2×2 k-mesh, spin-polarised, light settings): 29 min on 4 vCPUs (Intel Xeon)"}]}, "without_a_value": [{"methods": ["AM05 in VASP", "BEEF-vdW in VASP", "vdW-DF2 in VASP", "rev-vdW-DF2 in VASP", "optB88-vdW in VASP", "vdW-DF-cx in VASP", "vdW-DF3-opt2 in VASP", "rVV10 in VASP", "LAK in VASP", "r²SCAN in VASP"], "why": "It gave no result. It was stopped before it finished."}, {"methods": ["optB86b-vdW in VASP"]}, {"methods": ["SCAN in VASP"], "why": "Our set-up doesn't run it."}, {"methods": ["revTPSS in VASP"], "why": "Our set-up doesn't run it."}, {"methods": ["MS2 in VASP"], "why": "Our set-up doesn't run it."}, {"methods": ["OFR2 in VASP"], "why": "Our set-up doesn't run it."}]}